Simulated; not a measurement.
{"formula": "Sc3CoNi2", "space_group": "Cmmm", "property": "plasma frequency and Fermi velocity", "method": {"name": "r²SCAN", "program": "The DFT code and BoltzTraP2 26.3.1", "known_error": "In our tests on 28 metals, its plasma frequencies missed the measured ones by 13% in the median and were mostly too high, most of all in the magnets Fe and FeSn, at 1.7 and 2.6 times the measured."}, "notes": ["BoltzTraP2 interpolated the bands from 9255 irreducible k-points. The sums over the Fermi surface are at 300 K, without spin–orbit coupling. The plasma frequency is Drude's, unscreened. All electrons are taken to have one mean free path λ, which isn't calculated. Correlations that make electrons heavier are left out.", "These are the figures of the magnetic order that is given, and can change much with that order.", "The remaining notes are on the crystal's structure and ground state.", "r²SCAN puts the magnetic metals Cr, Fe and Co too low in energy beside many of their compounds, so one that has been made can seem unstable, most of all where that element is among its competing phases.", "r²SCAN can give a metal moments that are too large, or that the real one lacks, and can choose the wrong order."], "structure": {"cell": {"a": 4.461, "b": 13.381, "c": 6.287}, "sites": [["Sc", "4k", 0, 0, 0.2501], ["Sc", "8n", 0, 0.3326, 0.2487], ["Co", "4i", 0, 0.1663, 0], ["Ni", "2b", 0.5, 0, 0], ["Ni", "2c", 0.5, 0, 0.5], ["Ni", "4j", 0, 0.1657, 0.5]], "relaxed_in": "r²SCAN", "starting_structure": "a calculated one from the Alexandria database"}, "values": {"plasma_frequency_eV": 5.22, "rms_fermi_velocity_1e5_m_per_s": 5.78, "resistivity_times_mean_free_path_1e-16_ohm_m2": 10.8, "lowest_plasma_frequency_eV": 5.04, "highest_plasma_frequency_eV": 5.37, "resistivity_times_mean_free_path_along_best_axis_1e-16_ohm_m2": 10.1, "resistivity_times_mean_free_path_along_worst_axis_1e-16_ohm_m2": 11.6, "spin_polarisation_of_current_percent": 48}, "ground_state": {"method": "r²SCAN", "program": "dft", "energy_above_hull_meV_per_atom": 2, "magnetic_order": "ferromagnetic"}, "notes_on_the_results": {"notes": ["The plasma frequency is 5.37 eV along a, 5.25 along b and 5.04 along c, with a root mean square of 5.22.", "The resistivity times λ is 10.1 × 10⁻¹⁶ Ω m² along a, 10.8 along b and 11.6 along c, with a harmonic mean of 10.8.", "The mean plasma frequency is 4.50 eV for the majority spin and 2.65 eV for the minority spin, which add in squares. In these sums the two spins have 0.30 and 0.19 states per eV and atom, with root-mean-square velocities of 6.32 and 4.77 × 10⁵ m/s. With one relaxation time, the current's spin polarisation is 48%, in favour of the majority spin."]}, "run_times": {"this_property": ["r²SCAN single point with band energies, 38 runs (12 atoms, 600 k-points, spin-polarised): from 32 s (bands at 320 k-points) to 1.9 min (bands at 483 k-points) on 16 vCPUs, summing to 34 min.", "BoltzTraP2, band interpolation and Boltzmann transport, 4 runs (12 atoms, 13 bands): from 8 s (192 irreducible k-points) to 13 s (1,222 irreducible k-points) on 4 vCPUs, summing to 39 s.", "BoltzTraP2, band interpolation and Boltzmann transport, 2 runs (12 atoms, 13 bands): 56 s (3,381 irreducible k-points) and 5.1 min (9,255 irreducible k-points) on 32 vCPUs.", "Together these used 12 vCPU-hours."]}}